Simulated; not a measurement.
{"formula": "Na2RaAs4", "space_group": "C2/c", "property": "relaxed structure and formation energy", "method": {"name": "r²SCAN+rVV10", "program": "dft", "known_error": "On compounds with a large volume per atom in our tests, it missed measured formation enthalpies by 0.06 eV per atom and volumes by 1.7% on average."}, "notes": ["A learned potential took the relaxation's first steps, and DFT finished it. No distortion of lower symmetry was looked for, except any that an order of spins or orbitals brings, so the crystal may be unstable against one.", "The values with spin–orbit coupling rest on a further run, with no atom moved. All the others leave it out.", "The hull is built from a list of measured and predicted phases of these elements, in the same method. Most of those were relaxed by a learned potential and then loosely by DFT, which in a few left the potential's cell as it was.", "A label such as As1 counts that element's sites, in the structure's order.", "The formation energy is relative to bcc Na, bcc Ra and grey As.", "Our list of phases has no other structure of this formula, so none was compared.", "Nearly all the compounds of Ra from which the hull is built are copies of like elements' compounds, so a missing competing phase is likelier than usual.", "Radium has no stable isotope, so this crystal is radioactive."], "caution": "Some of these results are doubtful; see the notes after them.", "structure": {"cell": {"a": 19.449, "b": 5.787, "c": 6.927, "beta": 104.35}, "sites": [["Na", "8f", 0.1996, 0.0979, 0.1446], ["Ra", "4e", 0, 0.234, 0.25], ["As", "8f", 0.1035, 0.2956, 0.7213], ["As", "8f", 0.1677, 0.4154, 0.4782]], "relaxed_in": "r²SCAN+rVV10", "before_relaxation": {"source": "a guess, made by putting other elements into another crystal's structure, with its cell estimated from like compounds, by learned potentials and a fit to DFT's volumes", "space_group": "C2/c", "cell": {"a": 19.887, "b": 5.948, "c": 6.696, "beta": 102.05}, "sites": [["Na", "8f", 0.1993, 0.0964, 0.1378], ["Ra", "4e", 0, 0.2474, 0.25], ["As", "8f", 0.1068, 0.2976, 0.7377], ["As", "8f", 0.1676, 0.4047, 0.472]]}}, "values": {"formation_energy_eV_per_atom": -0.623, "energy_above_hull_meV_per_atom": 58, "cohesive_energy_eV_per_atom": 2.93, "band_gap_eV": 0.25, "gap_is_direct": false, "least_direct_gap_eV": 0.89, "density_g_per_cm3": 5.03, "volume_Å3_per_atom": 26.98, "magnetic_order": "none", "formation_energy_with_spin_orbit_eV_per_atom": -0.624, "band_gap_with_spin_orbit_eV": 0.25, "least_direct_gap_with_spin_orbit_eV": 0.88, "dimensions_of_bonding": 3, "is_polar": false, "nearest_neighbours_Å": {"As–As": 2.43, "Na–As": 3.05, "Ra–As": 3.4}, "neighbours": {"Na": "7 As at 3.05 to 3.27 Å [1 more As at 3.76 Å]", "Ra": "8 As (2 at 3.40, 4 at 3.42 and 2 at 3.70 Å)", "As1": "2 As at 2.43 and 2.53 Å (93° apart), 2 Na at 3.07 and 3.27 Å and 3 Ra (1 at 3.40, 1 at 3.42 and 1 at 3.70 Å)", "As2": "2 As at 2.43 and 2.53 Å (115° apart), 5 Na at 3.05 to 3.19 Å and 1 Ra at 3.42 Å"}, "shortest_distances_of_other_pairs_Å": {"Na–Na": 3.59}, "lowest_mixture_of_other_formulas": [{"formula": "NaAs", "space_group": "P2_1/c", "share_of_atoms": 0.571, "formation_energy_eV_per_atom": -0.509, "structure_is_from": "the Materials Project"}, {"formula": "RaAs2", "space_group": "Pc", "share_of_atoms": 0.429, "formation_energy_eV_per_atom": -0.91, "structure_is_by_analogy": true}], "energy_above_that_mixture_meV_per_atom": 58}, "notes_on_the_results": {"notes": ["With a gap as narrow as this crystal's, r²SCAN+rVV10 can put the wrong valley lowest, as it does in Ge.", "Through its 7 As, Na shares faces with 4 Na and 1 Ra, edges with 3 Na and 2 Ra, and corners with 4 Na and 4 Ra. Through its 8 As, Ra shares faces with 2 Na, edges with 4 Na and 6 Ra, and corners with 8 Na.", "The relaxed crystal is itself among the listed phases, one built by analogy with a form of Na₂BaAs₄.", "No moments survive from a start with parallel spins.", "The band gap is indirect, from a point near k = (1, 0.42, 0) to the zone-boundary point k = (0.5, 0.5, −0.5). The least direct gap lies at a point near k = (1, 0.22, 0). Here k is in the reciprocal axes of the conventional cell.", "In r²SCAN+rVV10, a gap as narrow as this crystal's is often half the real one, or less."]}, "run_times": {"relaxation_and_ground_state": ["The learned potential PET-MAD, first guess at the structure, which DFT may not use (14 atoms): 13 s on 4 vCPUs (AMD EPYC).", "r²SCAN+rVV10 single point, 3 runs (14 atoms): from 22 s (36 k-points, light settings) to 97 s (24 k-points, spin-polarised) on 4 vCPUs (Intel Xeon), summing to 2.7 min.", "r²SCAN+rVV10 single point, 2 runs (14 atoms): 14 s (36 k-points, spin-polarised, light settings) and 30 s (120 k-points) on 16 vCPUs (Intel Xeon).", "r²SCAN+rVV10 relaxation (14 atoms, 60 k-points, 9 steps): 2.4 min on 16 vCPUs (Intel Xeon).", "r²SCAN+rVV10 single point with band energies, 3 runs (14 atoms, 72 k-points): from 20 s (bands at 15 k-points) to 50 s (bands at 116 k-points) on 16 vCPUs (Intel Xeon), summing to 1.7 min.", "r²SCAN+rVV10+SOC single point with band energies (14 atoms, 36 k-points, bands at 11 k-points): 89 s on 16 vCPUs (Intel Xeon).", "Together these used 1.9 vCPU-hours."]}}